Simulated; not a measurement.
{"formula": "PbZrO4", "space_group": "I4_1/a", "property": "large polarons", "method": {"name": "r²SCAN, by Fröhlich's model and Feynman's solution of it, from the band masses, the Born charges and the vibrations at Γ", "program": "dft", "known_error": "In our tests on six simple semiconductors and halides, the electrons' coupling lay within 20% of the value that follows from measurements in five (listed by Devreese, arXiv:cond-mat/0004497) and was half of it in CuCl (whose measured phonon we took from memory), and holes, edges of d or f bands and compounds of Pb, Bi or Po weren't tested."}, "notes": ["Spin–orbit coupling is left out. Where an edge is made of the levels of Pb, other than s levels, it can change that carrier's mass severalfold, and the other values change with the mass.", "Masses are in electron masses, at the polar phonons' energy from each band edge, and α is the Fröhlich coupling. The model leaves out short-range forces, which can trap a carrier whatever its α.", "The remaining notes are on the crystal's structure and ground state.", "The gap in r²SCAN is typically 20 to 30% too narrow, by our tests."], "caution": "Some of these results are doubtful; see the notes after them.", "values": {"electron_frohlich_coupling": 2.05, "electron_polaron_binding_meV": 89, "electron_polaron_mass_m_e": 0.63, "hole_frohlich_coupling": 6.6, "hole_polaron_binding_meV": null, "hole_polaron_mass_m_e": null, "mean_longitudinal_polar_phonon_meV": 42}, "structure": {"origin_choice": 2, "cell": {"a": 5.209, "c": 10.763}, "sites": [["Pb", "4a", 0, 0.25, 0.125], ["Zr", "4b", 0, 0.25, 0.625], ["O", "16f", 0.2166, 0.0267, 0.7816]], "relaxed_in": "r²SCAN", "starting_structure": "a calculated one from the Open Quantum Materials Database"}, "ground_state": {"method": "r²SCAN", "program": "dft", "energy_above_hull_meV_per_atom": 47, "magnetic_order": "none"}, "notes_on_the_results": {"notes": ["ε∞ is 6.04 and ε₀ is too large to be sure of, and 1/ε∞ − 1/ε₀, as a mean over directions, is 0.162. The longitudinal polar modes that screen most lie between 15 and 81 meV. One mean stands for them only roughly.", "Electrons, at Γ: the conductivity mass is 0.42, and α uses ⟨√m⟩² = 0.42. Summed over the polar modes, α is 2.05, and with a mean phonon of 42 meV the length √(ħ/2mω) is 14.6 Å. The polaron is bound by 89.1 meV, and its mass is 0.63.", "Holes, at Γ: the conductivity mass is 4.2, and α uses ⟨√m⟩² = 4.4. Summed over the polar modes, α is 6.60, and with a mean phonon of 42 meV the length √(ħ/2mω) is 4.6 Å. The polaron is bound by 318 meV, and its mass is 45. The polaron's binding and mass count as no value, since so strongly coupled a carrier may well trap itself and hop, which a large polaron's model doesn't describe.", "The lowest vibration at Γ, at 13 cm⁻¹, is too near zero to tell whether the crystal would distort."]}, "run_times": {"this_property": ["r²SCAN DFPT Γ-point phonons, permittivity and Born charges with their ground state (12 atoms, 5×5×5 k-mesh, further k-points of its own for the field's response): 4 s on one H100 GPU.", "r²SCAN DFPT Γ-point phonons with their ground state (12 atoms, 432 k-points): 5 s on one H100 GPU.", "r²SCAN single point with band energies (12 atoms, 75 k-points, bands at 49 k-points): 13 s on 4 vCPUs (AMD EPYC).", "Together these used 52 vCPU-seconds and 9 s of an H100."]}}